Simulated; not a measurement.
{"formula": "YAgSnS3", "space_group": "C2/m", "property": "spin–orbit splittings at the band edges", "method": {"name": "r²SCAN with spin–orbit coupling", "program": "dft", "known_error": "In our tests on 11 semiconductors with no atom heavier than tellurium, r²SCAN's split-off energies were typically 5% under the measured ones (in Carrier and Wei, arXiv:cond-mat/0403409), while its gaps are usually too narrow, and its spin splittings have had only one test against measurement (Sakano et al., arXiv:1205.3005)."}, "notes": ["The bands, and so the gap, were made self-consistent with spin–orbit coupling, with no atom moved.", "The crystal has an inversion, which with time reversal keeps every level twofold, so no band's spins are split.", "Coordinates of k are in the reciprocal axes of the conventional cell.", "The remaining notes are on the crystal's structure and ground state.", "r²SCAN puts Cu's and Ag's filled d levels too high, so such a compound's gap is typically 0.6 to 1.1 eV too narrow, and can close."], "values": {"r²SCAN_gap_without_the_coupling_eV": 1.14, "r²SCAN_gap_with_the_coupling_eV": 1.12, "valence_top_at": "zone-boundary point k = (1, 0, −0.5)", "conduction_bottom_at": "zone-boundary point k = (1, 0, 0)", "valence_spin_splitting_meV": 0, "valence_spin_splitting_coefficient_α_eV_Å": 0, "conduction_spin_splitting_meV": 0, "conduction_spin_splitting_coefficient_α_eV_Å": 0}, "structure": {"cell": {"a": 17.248, "b": 3.907, "c": 8.325, "beta": 104.38}, "sites": [["Ag", "4i", 0.025, 0, 0.7153], ["Y", "4i", 0.3355, 0, 0.4106], ["Sn", "4i", 0.3675, 0, 0.9231], ["S", "2a", 0, 0, 0], ["S", "2d", 0, 0.5, 0.5], ["S", "4i", 0.1713, 0, 0.3559], ["S", "4i", 0.1827, 0, 0.8227]], "relaxed_in": "r²SCAN", "starting_structure": "a calculated one from the Open Quantum Materials Database"}, "ground_state": {"method": "r²SCAN", "program": "dft", "energy_above_hull_meV_per_atom": 83, "magnetic_order": "none"}, "notes_on_the_results": {"notes": ["Without the coupling, neither edge is a threefold level that lies clear of the other bands, so no split-off energy is given."]}, "run_times": {"this_property": ["r²SCAN+SOC single point with band energies (12 atoms, 36 k-points, with a search for the band edges over many further k-points): 24 s on 16 vCPUs (Intel Xeon)."]}}